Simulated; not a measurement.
{"conductor": "PtAl (B20)", "space_group": "P2_13 (198)", "shape": "a free-standing wire along [111]", "atoms_in_the_bare_cut's_repeat": "Al32Pt32", "nominal_diameter_nm_at_r²SCAN's_lattice": 1.18, "series": ["The wires of PtAl (B20) along [111]", "Conductors' bare wires of about 1.25 nm in diameter"], "about": "The ballistic conductance counts the channels that are open along the current, with the atoms at rest. It's the most that this perfect periodic structure could pass, with ideal contacts, and isn't a resistivity: a real line conducts far less once it's longer than a mean free path, and roughness can scatter its surface's states most.", "method": "Plane-wave PAW DFT in VASP, in r²SCAN, PBEsol, RPBE and PBEsol+SOC, at 450 eV, with the datasets Al and Pt, about 11 Å of vacuum and no dipole correction. The structure is r²SCAN's, and in PBEsol and RPBE it's scaled evenly to that method's own bulk volume, without being relaxed again. PBEsol+SOC adds spin–orbit coupling to PBEsol's converged potential, without further self-consistency. The self-consistent run, which gives the work function, has a Gaussian smearing of 0.06 eV, and k-points that span 60 Å or more. In its fixed potential we took the bands and their slopes at 30 k-points in r²SCAN, on a mesh that is 3 times as fine near the Fermi level. Our own script then continued each level linearly across its cell of that mesh, found the chemical potential at 300 K, and averaged the number of open channels over the electrons' energies. The bulk's values are calculated likewise, along the same direction. The nominal diameter and cross-section are those of a cylinder that holds the conductor's atoms at the bulk's mean volume for an atom. The excess energy is at 0 K, over as much of the bulk crystal as its atoms make. 1 fΩ m² is 10⁻¹⁵ Ω m², and one quantum is 77.5 µS.", "structure_found_by": "Of the round cuts of about this diameter through the crystal, we took the one that breaks the fewest bonds for its girth and keeps near the formula, by a count of bonds and not by DFT. It keeps r²SCAN's bulk lattice along its axis, in the shortest repeat. PBEsol relaxed all its atoms, both as cut and from a shaken start with no symmetry. The shaken one ended no lower, to within 16 meV, so r²SCAN then relaxed the other. Longer repeats and other packings weren't searched, so it needn't be the lowest form, and a real wire might reconstruct or break up. r²SCAN's relaxation has 0.1 eV of smearing, and k-points that span 40 Å or more. With those it also tried a start with parallel moments and one with mixed signs. No moment of 0.1 μB stayed that lowers the cell by 3 meV, so the final runs start with no spin.", "tests": "Our sums gave free electrons' exact conductance within 1% in one, two and three dimensions, but they can miscount at a node or a small gap, usually upwards, unless the mesh there is very fine. Several metals' bulk conductances are within about 1% of those that a second code, our DFT code, gave by another method, and CoSi's and CuAl2's within 3%. A finer mesh moved most tested bulks' by at most about 1%. In six wires, of Cu, Ru, Mo, NiAl, CoSi and NbAs, a cutoff of 600 eV, 5 Å more vacuum or denser k-points in the self-consistent run moved r²SCAN's conductance by at most 1.3%, its excess energy by 0.2% and its work function by 0.09 eV (2%). Two other settings matter more. ", "lab_check": "The conductance hasn't been checked against measurements. The work functions missed our check, on 24 clean faces of ten elements, in films of 1.5 nm or more, against Derry, Kern and Worth's recommended values (as arXiv:1902.07811 quotes them). On average r²SCAN's were 0.28 eV (5.9%) off, PBEsol's 0.20 eV (4.2%) and RPBE's 0.41 eV (8.7%), mostly too low, where our mark was 5%. Their changes between faces were 38 to 43% off, against a mark of 35%, though about 89% had the right sign.", "results": {"r²SCAN": {"ballistic_conductance_along": {"[111]": {"in_quanta_of_2e2_over_h": 3.49, "per_area_of_the_cross_section_per_fOhm_m2": 0.246, "the_bulk's_per_fOhm_m2": 0.202, "over_the_bulk's": 1.22, "quanta_with_the_chemical_potential_shifted_by_eV": {"-0.2": 2.94, "-0.1": 3.35, "+0.1": 2.49, "+0.2": 2.47}, "conductivity_over_the_bulk's_if_all_states_had_one_lifetime": 0.495}}, "density_of_states_at_the_chemical_potential_per_eV_and_atom_of_the_conductor": 0.406, "the_bulk's_density_of_states": 0.136, "work_function_eV": 4.68, "excess_energy_eV_per_atom": 0.639, "excess_energy_per_nominal_surface_J_m2": 2.09}, "PBEsol": {"lengths_scaled_by": 0.9981, "ballistic_conductance_along": {"[111]": {"in_quanta_of_2e2_over_h": 3.47, "per_area_of_the_cross_section_per_fOhm_m2": 0.246, "the_bulk's_per_fOhm_m2": 0.208, "over_the_bulk's": 1.18, "quanta_with_the_chemical_potential_shifted_by_eV": {"-0.2": 2.92, "-0.1": 3.34, "+0.1": 2.6, "+0.2": 2.53}, "conductivity_over_the_bulk's_if_all_states_had_one_lifetime": 0.478}}, "density_of_states_at_the_chemical_potential_per_eV_and_atom_of_the_conductor": 0.443, "the_bulk's_density_of_states": 0.149, "work_function_eV": 4.69, "excess_energy_eV_per_atom": 0.664, "excess_energy_per_nominal_surface_J_m2": 2.18}, "RPBE": {"lengths_scaled_by": 1.0133, "ballistic_conductance_along": {"[111]": {"in_quanta_of_2e2_over_h": 3.74, "per_area_of_the_cross_section_per_fOhm_m2": 0.257, "the_bulk's_per_fOhm_m2": 0.233, "over_the_bulk's": 1.1, "quanta_with_the_chemical_potential_shifted_by_eV": {"-0.2": 3.11, "-0.1": 3.39, "+0.1": 2.73, "+0.2": 2.62}, "conductivity_over_the_bulk's_if_all_states_had_one_lifetime": 0.496}}, "density_of_states_at_the_chemical_potential_per_eV_and_atom_of_the_conductor": 0.434, "the_bulk's_density_of_states": 0.185, "work_function_eV": 4.52, "excess_energy_eV_per_atom": 0.53, "excess_energy_per_nominal_surface_J_m2": 1.69}, "PBEsol+SOC": {"lengths_scaled_by": 0.9981, "ballistic_conductance_along": {"[111]": {"in_quanta_of_2e2_over_h": 2.83, "per_area_of_the_cross_section_per_fOhm_m2": 0.2, "the_bulk's_per_fOhm_m2": 0.202, "over_the_bulk's": 0.99, "quanta_with_the_chemical_potential_shifted_by_eV": {"-0.2": 2.9, "-0.1": 2.87, "+0.1": 2.45, "+0.2": 2.39}, "conductivity_over_the_bulk's_if_all_states_had_one_lifetime": 0.377}}, "density_of_states_at_the_chemical_potential_per_eV_and_atom_of_the_conductor": 0.427, "the_bulk's_density_of_states": 0.167}}, "agreement_on_the_conductance_per_area": {"[111]": {"range_across_methods_as_percent_of_their_mean": 24, "it_is": "within 3% of the bulk's in at least one method"}}, "inside_the_wire": {"about": "In r²SCAN. The shares of the conductance along [111] weigh each state by its projections on the atoms' spheres, which favour d orbitals.", "a_bond_joins_atoms_of_the_ideal_cut_within_A": 3.12, "percent_of_the_bulk's_bonds_lost": 23, "mean_change_in_a_bond's_length_percent": -1.2, "widest_distance_across_between_nuclei_A": 10.9, "percent_of_atoms_that_lost_a_bond": 67, "percent_of_the_conductance_on_those": 70}, "structure_in_r²SCAN": {"repeat_A": [[8.4479, 0.0, 0.0]], "currents'_directions": {"[111]": [1.0, 0.0, 0.0]}, "atoms_A": [["Pt", 5.158, 5.383, 10.696], ["Al", 3.266, 5.61, 8.966], ["Pt", 7.972, 6.345, 10.171], ["Al", 7.145, 3.951, 9.562], ["Pt", 1.275, 3.965, 9.537], ["Pt", 2.379, 6.25, 11.249], ["Al", 6.003, 6.647, 8.489], ["Al", 0.34, 5.693, 7.849], ["Al", 3.233, 3.783, 11.322], ["Al", 0.501, 4.582, 11.89], ["Pt", 5.23, 4.329, 7.872], ["Al", 1.45, 7.979, 9.626], ["Pt", 4.102, 7.932, 9.539], ["Al", 6.026, 7.743, 11.254], ["Pt", 5.126, 2.573, 10.157], ["Al", 6.181, 3.557, 12.365], ["Al", 3.261, 2.681, 8.504], ["Al", 4.242, 6.033, 13.085], ["Pt", 6.986, 5.972, 12.774], ["Pt", 2.304, 7.318, 7.323], ["Pt", 2.379, 4.48, 6.911], ["Al", 0.475, 7.547, 12.286], ["Pt", 7.954, 8.14, 7.922], ["Pt", 8.108, 3.199, 7.133], ["Pt", 8.064, 2.147, 11.317], ["Al", 3.257, 8.693, 12.089], ["Al", 4.381, 6.164, 6.136], ["Pt", 6.937, 6.095, 6.086], ["Pt", 7.951, 9.483, 10.541], ["Al", 0.427, 1.392, 8.935], ["Pt", 2.451, 4.379, 13.738], ["Pt", 2.386, 1.47, 10.661], ["Pt", 5.141, 8.598, 6.781], ["Al", 6.028, 9.574, 8.943], ["Al", 6.123, 1.703, 7.709], ["Pt", 2.32, 7.409, 14.02], ["Al", 3.181, 9.765, 7.84], ["Al", 1.533, 2.161, 12.97], ["Pt", 4.146, 2.186, 12.974], ["Pt", 8.137, 3.621, 13.984], ["Al", 6.151, 3.697, 5.581], ["Pt", 5.194, 8.288, 13.666], ["Al", 0.447, 7.518, 5.425], ["Pt", 2.387, 10.175, 10.221], ["Al", 0.453, 4.776, 5.173], ["Al", 0.576, 5.772, 14.754], ["Pt", 5.197, 10.034, 11.232], ["Pt", 5.234, 4.291, 14.477], ["Al", 1.653, 2.059, 6.199], ["Pt", 4.187, 2.261, 6.138], ["Al", 0.632, 10.468, 8.497], ["Al", 5.977, 0.841, 11.956], ["Al", 7.056, 9.884, 12.94], ["Al", 4.249, 0.114, 9.622], ["Pt", 1.097, 9.784, 12.822], ["Pt", 6.691, 0.279, 9.608], ["Pt", 2.441, 6.232, 4.594], ["Pt", 8.009, 8.047, 14.525], ["Pt", 2.47, 0.488, 7.891], ["Al", 6.173, 6.469, 15.113], ["Al", 3.186, 8.614, 5.236], ["Al", 3.395, 3.948, 4.533], ["Al", 7.128, 9.669, 5.931], ["Pt", 1.146, 9.758, 6.198]]}, "run_times": ["r²SCAN relaxation of a bulk crystal, in VASP, 2 runs (8 atoms): 48 to 188 s each on 16 vCPUs (AMD EPYC).", "r²SCAN bands of a bulk crystal, in VASP (8 atoms): 1,477 s on 32 vCPUs (AMD EPYC).", "PBEsol relaxation of a bulk crystal, in VASP, 2 runs (8 atoms): 23 to 57 s each on 16 vCPUs (AMD EPYC, Intel Xeon).", "PBEsol bands of a bulk crystal, in VASP (8 atoms): 867 s on 32 vCPUs (Intel Xeon).", "RPBE relaxation of a bulk crystal, in VASP, 2 runs (8 atoms): 16 to 48 s each on 16 vCPUs (Intel Xeon).", "RPBE bands of a bulk crystal, in VASP (8 atoms): 452 s on 32 vCPUs (AMD EPYC).", "PBEsol bands with spin–orbit coupling of a bulk crystal, in VASP (8 atoms): 1,218 s on 32 vCPUs (Intel Xeon).", "PBEsol relaxation of a wire, in VASP, 2 runs (64 atoms): 2,392 to 4,081 s each on 32 vCPUs (AMD EPYC, Intel Xeon).", "r²SCAN relaxation of a wire, in VASP (64 atoms): 2,105 s on 32 vCPUs (Intel Xeon).", "r²SCAN single point of a wire, in VASP, 2 runs (64 atoms): 2,258 to 2,593 s each on 32 vCPUs (Intel Xeon).", "r²SCAN bands of a wire, in VASP (64 atoms): 8,225 s on 32 vCPUs (AMD EPYC).", "r²SCAN single point of a bulk crystal, in VASP (8 atoms): 289 s on 16 vCPUs (AMD EPYC).", "PBEsol bands of a wire, in VASP (64 atoms): 4,384 s on 32 vCPUs (AMD EPYC).", "PBEsol single point of a bulk crystal, in VASP (8 atoms): 93 s on 16 vCPUs (AMD EPYC).", "RPBE bands of a wire, in VASP (64 atoms): 4,071 s on 32 vCPUs (AMD EPYC).", "RPBE single point of a bulk crystal, in VASP (8 atoms): 99 s on 16 vCPUs (AMD EPYC).", "PBEsol bands with spin–orbit coupling of a wire, in VASP (64 atoms): 23,399 s on 32 vCPUs (AMD EPYC)."]}